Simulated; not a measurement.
{"formula": "In2AsP", "space_group": "R3m", "property": "point defect", "of": {"defect": "As on P's site"}, "method": {"name": "HSE06 supercell at one k-point, with the atoms held where r²SCAN+rVV10 left them after a search in PBEsol, and corrected for its size", "program": "VASP 6.6.1, with our DFT code for the band gap and the permittivities, and pydefect 0.10.1 for the correction", "known_error": "This sort of defect wasn't checked systematically, but donors' levels deeper than 0.1 eV were 0.3 eV from measured ones on average, and anion vacancies' 0.5 eV."}, "notes": ["VASP then ran HSE06 on one of the defect's structures and on the perfect cell, with the atoms held. Those are the states that were stable in r²SCAN or might become so, and the hybrid hasn't tested any other charge. The valence-band top is the perfect cell's highest level, moved by r²SCAN's step from its k-point to the true top, and the gap of 0.8 eV is HSE06's by our DFT code.", "An electron that might trap itself beside it wasn't sought. Only the nearest neighbours are listed, so longer bonds may be left out."], "caution": "Some of these results are doubtful; see the notes after them.", "structure": {"cell": {"a": 4.23, "c": 20.728}, "sites": [["In", "3a", 0, 0, 0], ["In", "3a", 0, 0, 0.4955], ["As", "3a", 0, 0, 0.6224], ["P", "3a", 0, 0, 0.1231]], "relaxed_in": "r²SCAN+rVV10", "starting_structure": "a calculated one from the Alexandria database"}, "values": {"host_band_gap_eV": 0.83, "stable_charges": [0], "transition_levels": []}, "ground_state": {"method": "r²SCAN+rVV10", "program": "our DFT code", "energy_above_hull_meV_per_atom": 6, "magnetic_order": "none"}, "notes_on_the_results": {"notes": ["Charges from +2 to −2 were calculated, in a supercell of 48 atoms whose images lie 11.2 Å apart. There, at one mean-value k-point, away from Γ, VASP relaxed 15 defect structures with PBEsol, and then, with r²SCAN+rVV10, the best at each charge that the defect held. A relaxation stops, often at its first step in the second functional, once it is predicted to gain under 4 meV more in the first or 8 meV in the second, and that gain is counted. One that runs out of steps may have up to 50 meV left. The size correction (after Kumagai and Oba) uses a static permittivity of 13.9 to 14.0 by axis. Across a direct gap of only 0.54 eV that permittivity may be too large, and so the correction too small.", "The defect is neutral at every Fermi level, with no level found in the gap. No positive state was found to be stable in the gap. No negative state was found to be stable in the gap.", "Counting from the valence-band top, the study from r²SCAN+rVV10's energies, in the same gap, has no level in the gap.", "At a charge of 0, it has 4 In at 2.62 Å, where P had 4 In at 2.57 Å.", "Another form of this crystal is 4 meV per atom lower, so this one may be unstable to a distortion that this supercell can't hold.", "The remaining notes are on the crystal's structure and ground state.", "At its size, the gap in r²SCAN+rVV10 is typically 20 to 40% too narrow, by our tests, and can be under half the real one."]}, "run_times": {"this_property": ["Our DFT code, r²SCAN single point, 2 runs (4 atoms): 6 s (108 k-points) and 7 s (392 k-points) on 4 vCPUs (AMD EPYC).", "Our DFT code, r²SCAN single point with band energies, 5 runs (4 atoms): from 6 s (242 k-points, bands at 19 k-points) to 13 s (242 k-points, bands at 150 k-points) on 4 vCPUs (AMD EPYC), summing to 38 s.", "Our DFT code, HSE06 single point with band energies (4 atoms, 196 k-points, bands at 2 k-points): 26 s on 16 vCPUs (AMD EPYC).", "Our DFT code, r²SCAN DFPT Γ-point phonons, permittivity and Born charges with their ground state (4 atoms, 392 k-points, further k-points of its own for the field's response): 47 s on 16 vCPUs (AMD EPYC).", "pydefect, finite-size charge corrections, 14 runs: 2 to 4 s each on 4 vCPUs (AMD EPYC), summing to 36 s.", "Its runs, timed or not, include those on the perfect crystal, and the semilocal search for the defect's structures."]}}